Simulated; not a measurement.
{"material": "β-Al₀.₅In₀.₂₅Ga₁.₂₅O₃/β-Al₁.₂₅In₀.₅Ga₀.₂₅O₃ on β-Al₁.₂₅In₀.₅Ga₀.₂₅O₃(−201)", "family": "junctions of β-Ga₂O₃'s alloys", "design": {"substrate": "beta-Al1.25In0.5Ga0.25O3", "face": "-201", "first": "beta-Al0.5In0.25Ga1.25O3", "second": "beta-Al1.25In0.5Ga0.25O3"}, "junction": "β-Al₀.₅In₀.₂₅Ga₁.₂₅O₃/β-Al₁.₂₅In₀.₅Ga₀.₂₅O₃ on β-Al₁.₂₅In₀.₅Ga₀.₂₅O₃(−201)", "structure": "β-gallia", "substrate": "β-Al₁.₂₅In₀.₅Ga₀.₂₅O₃", "face": "(−201)", "method": {"program": "dft", "version": "0.2.0 for most permittivities and relaxations of superlattices", "settings": "PAW at 520 eV. Each layer is relaxed in r²SCAN as a strained bulk crystal. Its band edges are those of a dielectric-dependent hybrid, which is PBE0 with its share of exact exchange set once to the inverse of the layer's electronic permittivity in r²SCAN. r²SCAN adds the shifts from a finer k-mesh and from spin–orbit coupling. The potentials at the atoms of an r²SCAN superlattice line up the two layers, whose middles are held while the interfaces relax, and the barriers are the mean of its two interfaces'."}, "check_against_measurements": {"summary": "The barrier for electrons was compared with 10 measured junctions of β-(Al,Ga)₂O₃ on β-Ga₂O₃ (Bhuiyan et al., 2020, 2021 and 2023; Wakabayashi et al., 2018), each a valence offset from photoemission plus measured gaps, with up to 52% Al, which was rounded to eighths. Its mean error was 0.07 eV in a value and 0.12 eV in a change between two junctions, but nine of the ten come from one laboratory and are uncertain by 0.15 to 0.2 eV, and four are on (100), which isn't offered here since its calculated value depends by up to 0.2 eV on where the alloy's cell is cut. The barrier for holes, on which the type of alignment rests, failed its check, and the face's effect, alloys with In or more Al, other substrates and the gaps are unchecked.", "properties": {"barrier for electrons": {"bar": "met", "least_change_taken_as_resolved": "0.2 eV"}}, "failed": {"barrier for holes": "an error in a change of 0.133 eV, against a bar of 0.06 and 0.125 for predicting no change"}}, "warnings": "An alloy is one small ordered cell, the interfaces are undoped, and the atoms don't vibrate. Whether a layer could be grown, or would relax its strain, separate or take another structure, is untested.", "definitions": "The barrier for electrons is the second layer's conduction edge less the first's, and that for holes is the first's valence edge less the second's. Of the four methods, the last is the result, and the only one that the check against measurements speaks of. The substrate only sets the lattice in the plane. Strain is positive under tension, against a lattice that in an alloy is interpolated linearly between calculated ones.", "barriers_from_the_first_layer_into_the_second_eV": {"r²SCAN": {"electrons": 0.383, "holes": -0.119}, "HSE06": {"electrons": 0.326, "holes": -0.092}, "dielectric-dependent hybrid": {"electrons": 0.4, "holes": 0.072}, "that hybrid with spin–orbit coupling": {"electrons": 0.4, "holes": 0.072}}, "calculated_alignment": "between straddling and staggered, as one barrier is under 0.1 eV", "layers": [{"material": "β-Al₀.₅In₀.₂₅Ga₁.₂₅O₃", "is_an_ordered_model_of_an_alloy": true, "strains_along_the_cell_vectors_in_the_plane_percent": [0.36, -0.07], "principal_strains_in_the_plane_percent": [-0.07, 0.36], "strain_along_the_growth_percent": -0.17, "mean_bonds_A": {"In–O": 2.136, "Al–O": 1.959, "Ga–O": 2.0, "Ga–O in tetrahedra": 1.847}, "electronic_permittivity_r2scan": 3.6, "share_of_exact_exchange": 0.278, "orbitals_of_the_edges_r2scan": {"valence": {"O 2p": 0.983, "Ga 3d": 0.009}, "conduction": {"O 2s": 0.293, "O 2p": 0.064, "In 5s": 0.137, "Al 3s": 0.077, "Ga 4s": 0.416, "Ga 4p": 0.008}}, "gap_eV": {"r²SCAN": 3.004, "HSE06": 4.106, "dielectric-dependent hybrid": 5.116, "that hybrid with spin–orbit coupling": 5.117}, "structure_before_relaxing_A": {"symbols": ["O", "O", "O", "O", "O", "O", "O", "O", "O", "O", "O", "O", "In", "Al", "Ga", "Al", "Ga", "Ga", "Ga", "Ga"], "cell": [[14.910985, 0.0, 0.0], [0.0, 3.052, 0.0], [3.43088, 0.0, 4.687459]], "positions": [[3.324101, 0.0, 1.017179], [10.779594, 1.526, 1.017179], [13.205466, 0.0, 1.031241], [5.749973, 1.526, 1.031241], [8.305032, 0.0, 1.242177], [15.760524, 1.526, 1.242177], [10.036833, 0.0, 3.445283], [2.58134, 1.526, 3.445283], [5.136399, 0.0, 3.656218], [12.591891, 1.526, 3.656218], [15.017763, 0.0, 3.670281], [7.562271, 1.526, 3.670281], [5.09032, 0.0, 0.028125], [12.545813, 1.526, 0.028125], [13.251544, 0.0, 4.659335], [5.796052, 1.526, 4.659335], [14.889885, 0.0, 1.804672], [7.434392, 1.526, 1.804672], [3.45198, 0.0, 2.882787], [10.907472, 1.526, 2.882787]]}, "structure_after_relaxing_A": {"symbols": ["O", "O", "O", "O", "O", "O", "O", "O", "O", "O", "O", "O", "In", "Al", "Ga", "Al", "Ga", "Ga", "Ga", "Ga"], "cell": [[14.910985, 0.0, 0.0], [0.0, 3.052, 0.0], [3.477774, 0.0, 4.683831]], "positions": [[3.140382, -0.0, 1.044002], [10.91635, 1.526, 0.967493], [13.211786, -0.0, 0.964374], [5.823368, 1.526, 1.170957], [8.416508, -0.0, 1.258147], [15.724061, 1.526, 1.217962], [10.243141, -0.0, 3.381271], [2.540087, 1.526, 3.485023], [5.034425, -0.0, 3.757706], [12.725456, 1.526, 3.662708], [15.114498, -0.0, 3.661], [7.393678, 1.526, 3.6413], [5.062094, 0.0, -0.008502], [12.5698, 1.526, -0.013813], [13.392271, -0.0, 4.666526], [5.693973, 1.526, 4.68264], [14.869536, -0.0, 1.789499], [7.519715, 1.526, 1.784528], [3.394368, -0.0, 2.906848], [11.102087, 1.526, 2.818637]]}}, {"material": "β-Al₁.₂₅In₀.₅Ga₀.₂₅O₃", "is_an_ordered_model_of_an_alloy": true, "strains_along_the_cell_vectors_in_the_plane_percent": [0.0, 0.0], "principal_strains_in_the_plane_percent": [-0.0, 0.0], "strain_along_the_growth_percent": 0.26, "mean_bonds_A": {"In–O": 2.137, "Al–O": 1.973, "Al–O in tetrahedra": 1.783, "Ga–O in tetrahedra": 1.824}, "electronic_permittivity_r2scan": 3.32, "share_of_exact_exchange": 0.301, "orbitals_of_the_edges_r2scan": {"valence": {"O 2p": 0.969, "Al 3p": 0.019}, "conduction": {"O 2s": 0.272, "O 2p": 0.116, "In 5s": 0.269, "In 5p": 0.021, "Al 3s": 0.171, "Al 3p": 0.009, "Ga 4s": 0.141}}, "gap_eV": {"r²SCAN": 3.268, "HSE06": 4.34, "dielectric-dependent hybrid": 5.588, "that hybrid with spin–orbit coupling": 5.589}, "structure_before_relaxing_A": {"symbols": ["O", "O", "O", "O", "O", "O", "O", "O", "O", "O", "O", "O", "In", "Al", "In", "Al", "Al", "Al", "Al", "Ga"], "cell": [[14.910985, 0.0, 0.0], [0.0, 3.052, 0.0], [3.428027, 0.0, 4.673569]], "positions": [[3.323482, 0.0, 1.014165], [10.778975, 1.526, 1.014165], [13.204838, 0.0, 1.028185], [5.749346, 1.526, 1.028185], [8.304276, 0.0, 1.238496], [15.759768, 1.526, 1.238496], [10.034736, 0.0, 3.435073], [2.579244, 1.526, 3.435073], [5.134173, 0.0, 3.645384], [12.589666, 1.526, 3.645384], [15.015529, 0.0, 3.659405], [7.560037, 1.526, 3.659405], [5.090303, 0.0, 0.028041], [12.545796, 1.526, 0.028041], [13.248709, 0.0, 4.645528], [5.793216, 1.526, 4.645528], [14.888787, 0.0, 1.799324], [7.433294, 1.526, 1.799324], [3.450225, 0.0, 2.874245], [10.905718, 1.526, 2.874245]]}, "structure_after_relaxing_A": {"symbols": ["O", "O", "O", "O", "O", "O", "O", "O", "O", "O", "O", "O", "In", "Al", "In", "Al", "Al", "Al", "Al", "Ga"], "cell": [[14.910985, 0.0, 0.0], [0.0, 3.052, 0.0], [3.456856, 0.0, 4.685647]], "positions": [[3.126755, 0.0, 1.108468], [11.070733, 1.526, 1.001926], [13.401462, -0.0, 0.90002], [5.794577, 1.526, 1.159229], [8.168546, 0.0, 1.376887], [15.710228, 1.526, 1.257693], [10.119675, -0.0, 3.342944], [2.660441, 1.526, 3.415926], [4.964763, 0.0, 3.773233], [12.658257, 1.526, 3.522263], [15.244, -0.0, 3.572921], [7.301443, 1.526, 3.64261], [4.990785, -0.0, 0.010569], [12.734263, 1.526, -0.047957], [13.363039, 0.0, 4.719857], [5.632019, 1.526, 4.708477], [14.962989, -0.0, 1.774624], [7.370699, 1.526, 1.864458], [3.399524, 0.0, 2.909567], [11.004213, 1.526, 2.842759]]}}], "superlattice": {"thicknesses_A": {"β-Al₀.₅In₀.₂₅Ga₁.₂₅O₃": 14.1, "β-Al₁.₂₅In₀.₅Ga₀.₂₅O₃": 14.1}, "atoms_held": [1, 4, 7, 10, 13, 16, 19, 22, 25, 28, 31, 34, 37, 40, 43, 46, 49, 52, 55, 58, 61, 64, 67, 70, 73, 76, 79, 82, 85, 88, 91, 94, 97, 100, 103, 106, 109, 112, 115, 118], "structure_before_relaxing_A": {"symbols": ["O", "O", "O", "O", "O", "O", "O", "O", "O", "O", "O", "O", "O", "O", "O", "O", "O", "O", "O", "O", "O", "O", "O", "O", "O", "O", "O", "O", "O", "O", "O", "O", "O", "O", "O", "O", "In", "In", "In", "Al", "Al", "Al", "Ga", "Ga", "Ga", "Al", "Al", "Al", "Ga", "Ga", "Ga", "Ga", "Ga", "Ga", "Ga", "Ga", "Ga", "Ga", "Ga", "Ga", "O", "O", "O", "O", "O", "O", "O", "O", "O", "O", "O", "O", "O", "O", "O", "O", "O", "O", "O", "O", "O", "O", "O", "O", "O", "O", "O", "O", "O", "O", "O", "O", "O", "O", "O", "O", "In", "In", "In", "Al", "Al", "Al", "In", "In", "In", "Al", "Al", "Al", "Al", "Al", "Al", "Al", "Al", "Al", "Al", "Al", "Al", "Ga", "Ga", "Ga"], "cell": [[14.910985, 0.0, 0.0], [0.0, 3.052, 0.0], [5.892905, 0.0, 28.108434]], "positions": [[3.140382, 0.0, 1.044002], [6.618156, 0.0, 5.727833], [10.09593, 0.0, 10.411664], [10.91635, 1.526, 0.967493], [14.394124, 1.526, 5.651324], [2.960913, 1.526, 10.335155], [13.211786, 0.0, 0.964374], [1.778575, 0.0, 5.648205], [5.256349, 0.0, 10.332036], [5.823368, 1.526, 1.170957], [9.301142, 1.526, 5.854788], [12.778916, 1.526, 10.538619], [8.416508, 0.0, 1.258147], [11.894282, 0.0, 5.941978], [15.372056, 0.0, 10.625809], [0.813076, 1.526, 1.217962], [4.29085, 1.526, 5.901793], [7.768624, 1.526, 10.585624], [10.243141, 0.0, 3.381271], [13.720915, 0.0, 8.065102], [17.198689, 0.0, 12.748933], [2.540087, 1.526, 3.485023], [6.017861, 1.526, 8.168854], [9.495635, 1.526, 12.852685], [5.034425, 0.0, 3.757706], [8.512199, 0.0, 8.441537], [11.989973, 0.0, 13.125368], [12.725456, 1.526, 3.662708], [16.20323, 1.526, 8.346539], [4.770019, 1.526, 13.03037], [15.114498, 0.0, 3.661], [3.681287, 0.0, 8.344831], [7.159061, 0.0, 13.028662], [7.393678, 1.526, 3.6413], [10.871452, 1.526, 8.325131], [14.349226, 1.526, 13.008962], [10.954999, 0.0, 28.099932], [8.539868, 0.0, 4.675329], [12.017642, 0.0, 9.35916], [18.462705, 1.526, 28.094621], [1.136589, 1.526, 4.670018], [4.614363, 1.526, 9.353849], [13.392271, 0.0, 4.666526], [16.870045, 0.0, 9.350357], [5.436834, 0.0, 14.034188], [5.693973, 1.526, 4.68264], [9.171747, 1.526, 9.366471], [12.649521, 1.526, 14.050302], [14.869536, 0.0, 1.789499], [3.436325, 0.0, 6.47333], [6.914099, 0.0, 11.157161], [7.519715, 1.526, 1.784528], [10.997489, 1.526, 6.468359], [14.475263, 1.526, 11.15219], [3.394368, 0.0, 2.906848], [6.872142, 0.0, 7.590679], [10.349916, 0.0, 12.27451], [11.102087, 1.526, 2.818637], [14.579861, 1.526, 7.502468], [3.14665, 1.526, 12.186299], [13.560077, 0.0, 15.159961], [17.016933, 0.0, 19.845608], [5.562804, 0.0, 24.531255], [6.59307, 1.526, 15.053419], [10.049926, 1.526, 19.739066], [13.506782, 1.526, 24.424713], [8.923799, 0.0, 14.951513], [12.380655, 0.0, 19.63716], [15.837511, 0.0, 24.322807], [16.227899, 1.526, 15.210722], [4.77377, 1.526, 19.896369], [8.230626, 1.526, 24.582016], [3.690883, 0.0, 15.42838], [7.147739, 0.0, 20.114027], [10.604595, 0.0, 24.799674], [11.232565, 1.526, 15.309186], [14.689421, 1.526, 19.994833], [18.146277, 1.526, 24.68048], [5.642012, 0.0, 17.394437], [9.098868, 0.0, 22.080084], [12.555724, 0.0, 26.765731], [13.093763, 1.526, 17.467419], [16.550619, 1.526, 22.153066], [20.007475, 1.526, 26.838713], [15.398085, 0.0, 17.824726], [18.854941, 0.0, 22.510373], [7.400812, 0.0, 27.19602], [8.180594, 1.526, 17.573756], [11.63745, 1.526, 22.259403], [15.094306, 1.526, 26.94505], [10.766337, 0.0, 17.624414], [14.223193, 0.0, 22.310061], [17.680049, 0.0, 26.995708], [17.734765, 1.526, 17.694103], [6.280636, 1.526, 22.37975], [9.737492, 1.526, 27.065397], [15.424107, 0.0, 14.062062], [3.969978, 0.0, 18.747709], [7.426834, 0.0, 23.433356], [8.2566, 1.526, 14.003536], [11.713456, 1.526, 18.689183], [15.170312, 1.526, 23.37483], [8.885376, 0.0, 18.77135], [12.342232, 0.0, 23.456997], [9.906183, 0.0, 0.03421], [16.065341, 1.526, 18.75997], [19.522197, 1.526, 23.445617], [2.175163, 1.526, 0.02283], [10.485326, 0.0, 15.826117], [13.942182, 0.0, 20.511764], [17.399038, 0.0, 25.197411], [17.804021, 1.526, 15.915951], [6.349892, 1.526, 20.601598], [9.806748, 1.526, 25.287245], [13.832846, 0.0, 16.96106], [17.289702, 0.0, 21.646707], [5.835573, 0.0, 26.332354], [6.52655, 1.526, 16.894252], [9.983406, 1.526, 21.579899], [13.440262, 1.526, 26.265546]]}, "structure_after_relaxing_A": {"symbols": ["O", "O", "O", "O", "O", "O", "O", "O", "O", "O", "O", "O", "O", "O", "O", "O", "O", "O", "O", "O", "O", "O", "O", "O", "O", "O", "O", "O", "O", "O", "O", "O", "O", "O", "O", "O", "In", "In", "In", "Al", "Al", "Al", "Ga", "Ga", "Ga", "Al", "Al", "Al", "Ga", "Ga", "Ga", "Ga", "Ga", "Ga", "Ga", "Ga", "Ga", "Ga", "Ga", "Ga", "O", "O", "O", "O", "O", "O", "O", "O", "O", "O", "O", "O", "O", "O", "O", "O", "O", "O", "O", "O", "O", "O", "O", "O", "O", "O", "O", "O", "O", "O", "O", "O", "O", "O", "O", "O", "In", "In", "In", "Al", "Al", "Al", "In", "In", "In", "Al", "Al", "Al", "Al", "Al", "Al", "Al", "Al", "Al", "Al", "Al", "Al", "Ga", "Ga", "Ga"], "cell": [[14.910985, 0.0, 0.0], [0.0, 3.052, 0.0], [5.892905, 0.0, 28.108434]], "positions": [[3.099171, -0.0, 1.027382], [6.618156, 0.0, 5.727833], [10.103662, 0.0, 10.414461], [11.089792, 1.526, 1.00742], [14.394124, 1.526, 5.651324], [2.96138, 1.526, 10.335713], [13.31243, 0.0, 0.885152], [1.778575, 0.0, 5.648205], [5.265713, 0.0, 10.340315], [5.690353, 1.526, 1.159], [9.301142, 1.526, 5.854788], [12.784554, 1.526, 10.555378], [8.23237, -0.0, 1.319082], [11.894282, 0.0, 5.941978], [15.36077, -0.0, 10.626085], [0.83638, 1.526, 1.235136], [4.29085, 1.526, 5.901793], [7.767716, 1.526, 10.585178], [10.227293, -0.0, 3.339155], [13.720915, 0.0, 8.065102], [17.167636, -0.0, 12.735447], [2.54416, 1.526, 3.484677], [6.017861, 1.526, 8.168854], [9.496283, 1.526, 12.836008], [5.035684, -0.0, 3.749291], [8.512199, 0.0, 8.441537], [11.995306, 0.0, 13.170135], [12.748736, 1.526, 3.681226], [16.20323, 1.526, 8.346539], [4.730888, 1.526, 13.061633], [15.120018, 0.0, 3.668079], [3.681287, 0.0, 8.344831], [7.153608, 0.0, 13.05344], [7.362752, 1.526, 3.683128], [10.871452, 1.526, 8.325131], [14.355398, 1.526, 13.050699], [10.867061, -0.0, 28.060473], [8.539868, 0.0, 4.675329], [12.021874, 0.0, 9.37627], [18.593224, 1.526, 28.017521], [1.136589, 1.526, 4.670018], [4.622157, 1.526, 9.369031], [13.410754, 0.0, 4.691261], [16.870045, 0.0, 9.350357], [5.40994, -0.0, 14.049286], [5.686742, 1.526, 4.701822], [9.171747, 1.526, 9.366471], [12.651291, 1.526, 14.102746], [14.907495, 0.0, 1.798229], [3.436325, 0.0, 6.47333], [6.925908, 0.0, 11.182613], [7.3491, 1.526, 1.844686], [10.997489, 1.526, 6.468359], [14.479591, 1.526, 11.190666], [3.393598, -0.0, 2.889842], [6.872142, 0.0, 7.590679], [10.362414, 0.0, 12.288137], [11.137678, 1.526, 2.857332], [14.579861, 1.526, 7.502468], [3.118294, 1.526, 12.193259], [13.597013, 0.0, 15.172729], [17.016933, 0.0, 19.845608], [5.554482, -0.0, 24.524335], [6.421316, 1.526, 15.017224], [10.049926, 1.526, 19.739066], [13.506166, 1.526, 24.423585], [8.836367, -0.0, 15.011416], [12.380655, 0.0, 19.63716], [15.828028, -0.0, 24.313062], [16.347421, 1.526, 15.216276], [4.77377, 1.526, 19.896369], [8.226362, 1.526, 24.56172], [3.861576, 0.0, 15.370024], [7.147739, 0.0, 20.114027], [10.610872, -0.0, 24.790269], [11.209018, 1.526, 15.294189], [14.689421, 1.526, 19.994833], [18.141989, 1.526, 24.676144], [5.661815, 0.0, 17.445468], [9.098868, 0.0, 22.080084], [12.582436, 0.0, 26.773921], [13.093053, 1.526, 17.468462], [16.550619, 1.526, 22.153066], [20.001869, 1.526, 26.840159], [15.401988, 0.0, 17.828412], [18.854941, 0.0, 22.510373], [7.39349, -0.0, 27.151273], [8.156942, 1.526, 17.549994], [11.63745, 1.526, 22.259403], [15.130953, 1.526, 26.922863], [10.761154, -0.0, 17.618707], [14.223193, 0.0, 22.310061], [17.680943, -0.0, 26.971911], [17.772033, 1.526, 17.654814], [6.280636, 1.526, 22.37975], [9.728252, 1.526, 27.021553], [15.508809, 0.0, 14.094249], [3.969978, 0.0, 18.747709], [7.422545, -0.0, 23.414973], [8.13098, 1.526, 14.077214], [11.713456, 1.526, 18.689183], [15.163082, 1.526, 23.36048], [8.868802, -0.0, 18.748105], [12.342232, 0.0, 23.456997], [9.932654, 0.0, 0.027608], [16.074245, 1.526, 18.744742], [19.522197, 1.526, 23.445617], [2.170114, 1.526, -0.02923], [10.448361, -0.0, 15.821157], [13.942182, 0.0, 20.511764], [17.387153, -0.0, 25.173461], [17.954221, 1.526, 15.863686], [6.349892, 1.526, 20.601598], [9.803718, 1.526, 25.249196], [13.836421, 0.0, 16.972925], [17.289702, 0.0, 21.646707], [5.823767, -0.0, 26.314575], [6.488615, 1.526, 16.862016], [9.983406, 1.526, 21.579899], [13.470418, 1.526, 26.261502]]}}, "run_times": ["r²SCAN relaxation of a strained layer in the DFT code, 2 runs (20 atoms): 29 to 60 s each on 16 vCPUs (AMD EPYC, Intel Xeon).", "r²SCAN bands and permittivity of a strained layer in the DFT code, 2 runs (20 atoms): 42 to 64 s each on 16 vCPUs (AMD EPYC).", "r²SCAN, HSE06, dielectric-dependent hybrid and spin–orbit levels of a strained layer in the DFT code, 2 runs (20 atoms): 50 to 138 s each on 16 vCPUs (AMD EPYC, Intel Xeon).", "r²SCAN relaxation of the superlattice (120 atoms): 54 s on 16 vCPUs (AMD EPYC)."]}